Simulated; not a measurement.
{"film": "amorphous In–Ga oxide (In:Ga = 2:1)", "defect": "one added H", "method": "Plane-wave PAW DFT in VASP 6.6.1, with the potentials In_d, Ga_d_GW, Zn, O and H, at 450 eV, in a periodic amorphous cell of about 72 metal atoms, made self-consistent at the one k-point (¼, ¼, ¼). Each run begins with a rough one in PBEsol, which in a charged cell gives a BRMIX warning, as it starts from neutral atoms. Every run is a single point at a structure that r²SCAN relaxed in our DFT code, in a cell that a learned potential had quenched. A defect's structure is a minimum from a search about one site. It needn't be the lowest there, nor its charge the stable one. The cell has one defect for about 100 O, and a uniform background cancels any charge. Its O are matched to the perfect film's by the least movement, which also names any vacant site, and a distance from the defect is from the nearest of that site and its H. r²SCAN and LAK are meta-GGAs, and HSE06 is a screened hybrid. A quadrupole coupling, as NMR sees it, is C_Q = eQV_zz/h, where V_zz is the largest principal value in size of the electric field gradient at the nucleus, with the atoms at rest and no spin. η is that tensor's asymmetry, from 0 to 1, and near 1 the sign of C_Q means little. Q is 2.85783 for ²H, −25.58 for ¹⁷O, 772 for ¹¹⁵In, 107 for ⁷¹Ga and 122 for ⁶⁷Zn, in mb (Pyykkö, Mol. Phys. 116, 1328, 2018), the last good to 8%. The cores are frozen, so their polarisation is left out. The atoms described are any H, any hydroxyl's O, the nearest metal to any H on metal and, where electrons are trapped, the nearby metal or pair of metals whose spheres gain most s electrons in r²SCAN. Beside an H, those must also match the metals that hold the electrons in our DFT code. If that leaves no O or no metal, the most changed one is added, which is that within 4 Å whose 1s level the defect moves most, up or down. In, Ga and Zn count as bonded to O within 2.65, 2.35 and 2.5 Å, and to H within 2.45, 2.2 and 2.25, and H to O within 1.3.", "film's_making": "The film is modelled by 8 cubic, periodic and stoichiometric cells of 180 atoms, with no surface and no hydrogen of their own. A learned potential cooled each from a melt, at 10 K/ps from 1,900 to 700 K, at no pressure. r²SCAN relaxed the cells to zero pressure, though a cube keeps a shear stress of about 1 GPa, and aged them: it put a vacancy (neutral, and +2) or a proton at each O, or a hydride beside each metal atom, relaxed, undid that and relaxed again, and kept any form that was over 0.04 eV lower with no O–O or metal–metal bond. A wider search can still find lower ones. A sputtered or ALD film isn't made so, and its structure may differ.", "known_errors": "Against PySCF's r²SCAN with all electrons in 11 small molecules, the gradients at In, Ga and Zn were on average 10 to 12% too small with the usual potentials, and 2 to 4% with semicore ones, which free the next s and p shells. With either they were about 4% too small at O, and 3% too large at H. In four cells of amorphous InGaZnO₄, semicore potentials raised In's by 10%, Ga's by 9% and Zn's by 4%. No value here is corrected for that. In five defects' cells with the usual potentials, a cutoff of 600 eV or four k-points moved an element's in r²SCAN by under 1% on average. No larger cell was tried, and no second code has repeated a film.", "lab_check": "Against seven measured couplings of Zn, Ga and O in crystalline oxides and hydroxides, r²SCAN's median miss was 20%, which misses our bar of 15%, LAK's 20% and HSE06's 18%. r²SCAN's were 20 to 26% too small at three Ga, 43% at the one Zn, and up to 17% too large at three O. With semicore potentials, which we tried afterwards, its median miss was 18%. We found none at In or H, or in a film.", "series": "Quadrupole couplings: added H atoms in amorphous In–Ga oxide (In:Ga = 2:1)", "cell": {"name": "cell 7, site 147", "atoms_with_no_defect": "In48 Ga24 O108", "side_Å": 13.21, "film's_density_g/cm³": 6.44}, "charge": "+1", "hydrogen_is": "a hydroxyl", "atoms_within_4_Å_of_the_defect_or_described_below,_by_their_numbers_in_this_cell,_xyz_in_Å": "H 180: 0.00 0.00 0.00; O 78: -0.07 -0.34 0.91; Ga 67: 1.83 -1.05 1.17; O 177: -2.34 0.37 -0.74; O 95: 1.70 0.85 -1.64; O 140: 1.61 -1.93 -0.55; In 12: -2.26 -1.07 0.79; Ga 70: 2.04 1.99 -0.23; In 6: -1.67 2.35 -0.39; O 145: 2.81 0.70 0.83; O 144: 0.56 3.00 0.23; O 147: -1.68 1.99 1.67; In 10: -0.44 0.81 2.97; O 152: -1.81 -2.75 -0.33; O 158: 1.60 -0.16 3.00; In 11: 0.20 -3.45 -0.21; O 116: -2.24 -0.51 2.79; O 96: -0.71 2.74 -2.25; O 81: 0.93 -2.98 1.84; In 29: 0.85 1.63 -3.35", "nuclei": [{"nucleus": "²H of atom 180", "is": "a hydroxyl's H", "neighbours_(and_how_many_O_each_metal_has)": "nearest O at 0.971 and 2.48 Å; its O has Ga at 2.04 Å (6 O), In at 2.32 Å (5 O), In at 2.39 Å (6 O)", "C_Q_MHz": {"r²SCAN": 0.286, "LAK": 0.286, "HSE06": 0.288}, "η": {"r²SCAN": 0.04, "LAK": 0.04, "HSE06": 0.04}}, {"nucleus": "¹⁷O of atom 78", "is": "a hydroxyl's O", "neighbours_(and_how_many_O_each_metal_has)": "Ga at 2.04 Å (6 O), In at 2.32 Å (5 O), In at 2.39 Å (6 O); H at 0.971 Å", "from_the_defect_Å": 0.97, "in_the_perfect_film": "Ga at 1.92 Å (5 O), In at 2.12 Å (6 O), In at 2.17 Å (5 O)", "moved_from_there_Å": 0.23, "in_the_perfect_film_in_r²SCAN": {"C_Q_MHz": 4.48, "η": 0.6}, "C_Q_MHz": {"r²SCAN": -6.42, "LAK": -6.71, "HSE06": -6.4}, "η": {"r²SCAN": 0.58, "LAK": 0.51, "HSE06": 0.61}}, {"nucleus": "¹¹⁵In of atom 10", "is": "the most changed metal within 4 Å", "neighbours": "O at 2.11, 2.13, 2.15, 2.24, 2.25 and 2.39 Å; nearest metal In at 3.35 Å", "from_the_defect_Å": 3.11, "in_the_perfect_film": "O at 2.12, 2.13, 2.14, 2.20, 2.32 and 2.32 Å; nearest metal In at 3.24 Å", "moved_from_there_Å": 0.08, "in_the_perfect_film_in_r²SCAN": {"C_Q_MHz": -188, "η": 0.93}, "C_Q_MHz": {"r²SCAN": 196, "LAK": 194, "HSE06": 206}, "η": {"r²SCAN": 0.47, "LAK": 0.47, "HSE06": 0.47}}], "other_atoms_within_4_Å": {"columns": "the atom (and its neighbours), its distance from the defect in Å, C_Q in MHz in the perfect film in r²SCAN, the same here in r²SCAN, LAK and HSE06, and η here in r²SCAN", "rows": ["Ga 67 (6 O, was 5 O) 2.41 21.8 17.3 17.4 17.7 0.33", "O 177 (In2Ga) 2.48 5.50 5.40 4.94 5.67 0.18", "O 95 (In2Ga) 2.51 4.98 4.19 3.90 4.38 0.51", "O 140 (In2Ga) 2.57 4.64 4.34 4.03 4.52 0.75", "In 12 (5 O) 2.63 -144 -201 -201 -210 0.05", "Ga 70 (4 O) 2.86 13.5 13.5 13.5 14.0 0.70", "In 6 (6 O) 2.91 268 245 243 258 0.42", "O 145 (InGa2) 3.01 2.21 2.51 2.30 2.67 0.45", "O 144 (In3Ga) 3.06 3.18 3.13 3.00 3.24 0.30", "O 147 (In2Ga) 3.09 4.69 5.19 4.89 5.39 0.33", "O 152 (In3Ga) 3.31 1.97 2.21 -2.08 -2.31 0.99", "O 158 (In3Ga) 3.40 -2.52 -0.85 -0.73 -0.95 0.22", "In 11 (5 O) 3.46 -205 230 227 241 0.87", "O 116 (In3Ga) 3.61 3.15 2.73 2.60 2.79 0.46", "O 96 (In4) 3.62 -2.47 -2.49 -2.39 -2.61 0.57", "O 81 (In2Ga2, was In2Ga) 3.62 -3.39 -3.63 -3.47 -3.75 0.64", "In 29 (5 O) 3.82 181 169 166 177 0.64"]}, "run_times": ["r²SCAN ground state, with core levels and field gradients, in VASP, 2 runs (180 to 181 atoms): 652 to 745 s each on 16 vCPUs (AMD EPYC).", "LAK ground state, with core levels and field gradients, in VASP (181 atoms): 786 s on 16 vCPUs (Intel Xeon).", "HSE06 ground state, with core levels and field gradients, in VASP (181 atoms): 3,144 s on 16 vCPUs (Intel Xeon)."]}